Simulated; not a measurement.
{"formula": "Ba3Ti4Ta4O21", "space_group": "C2/c", "property": "elastic stiffness", "method": {"name": "r²SCAN, from the stresses under strains of about 1% with the atoms relaxed, at 0 K", "program": "dft", "known_error": "In our tests of r²SCAN on semiconductors and insulators without moments, the bulk modulus was typically 6% from the measured one (167 crystals), and the shear modulus 4%, mostly too high (57)."}, "notes": ["The constants are the independent ones, in Voigt's notation, with x along a and y in the plane of a and b.", "The first three moduli are a polycrystal's, as Hill's means of Reuss's and Voigt's bounds, and they give the sound speeds and the Debye temperature. The hydrostatic bulk modulus is a single crystal's, in the limit of zero pressure. The minimum conductivity is Cahill's estimate of what vibrations alone would carry in the same solid fully disordered, at high temperature, and isn't the crystal's.", "An elastically stable crystal can still have unstable vibrations.", "The values leave out spin–orbit coupling.", "The remaining notes are on the crystal's structure and ground state.", "The gap in r²SCAN is typically 20 to 30% too narrow, by our tests."], "values": {"bulk_modulus_GPa": 152, "shear_modulus_GPa": 85.6, "young_modulus_GPa": 216, "poisson_ratio": 0.26, "elastically_stable": true, "elastic_constants_GPa": {"C11": 290, "C12": 90.1, "C13": 91.8, "C22": 289, "C23": 96.8, "C33": 237, "C44": 78.5, "C55": 78.2, "C66": 95.0, "C15": 2.6, "C25": 2.2, "C35": 3.7, "C46": 0.2}, "density_g_per_cm3": 6.6, "hydrostatic_bulk_modulus_GPa": 151, "bulk_modulus_bounds_GPa": [151, 153], "shear_modulus_bounds_GPa": [85.1, 86.2], "universal_anisotropy_index": 0.07, "bulk_over_shear_modulus": 1.78, "young_moduli_along_x_y_z_GPa": [244, 238, 190], "linear_compressibilities_along_x_y_z_per_TPa": [2.01, 1.95, 2.65], "longitudinal_sound_speed_km_per_s": 6.35, "transverse_sound_speed_km_per_s": 3.6, "mean_sound_speed_km_per_s": 4.0, "debye_temperature_K": 506, "minimum_lattice_thermal_conductivity_W_per_m_K": 1.4}, "structure": {"cell": {"a": 15.644, "b": 9.068, "c": 11.791, "beta": 90.06}, "sites": [["Ba", "4e", 0, 0.0904, 0.25], ["Ba", "8f", 0.2, 0.2953, 0.7503], ["Ti", "8f", -0.0001, 0.2536, 0.9038], ["Ti", "8f", 0.1228, 0.3751, 0.4067], ["Ta", "8f", 0.1194, 0.3785, 0.0931], ["Ta", "8f", 0.1657, 0.0042, 0.4997], ["O", "4e", 0, 0.7093, 0.25], ["O", "8f", -0.0002, 0.2946, 0.4263], ["O", "8f", 0.0833, 0.1029, 0.902], ["O", "8f", 0.0857, 0.1044, 0.6019], ["O", "8f", 0.1013, 0.3991, 0.5732], ["O", "8f", 0.101, 0.3982, 0.9253], ["O", "8f", 0.1008, 0.3993, 0.2519], ["O", "8f", 0.1557, 0.1744, 0.3976], ["O", "8f", 0.1579, 0.1739, 0.1011], ["O", "8f", 0.2395, 0.426, 0.4023], ["O", "8f", 0.2413, 0.4272, 0.1013]], "relaxed_in": "r²SCAN", "starting_structure": "a calculated one from the Materials Project"}, "ground_state": {"method": "r²SCAN", "program": "dft", "energy_above_hull_meV_per_atom": 0, "magnetic_order": "none"}, "run_times": {"this_property": ["r²SCAN relaxation in a fixed cell for the elastic constants, 9 runs (64 atoms, 24 k-points): from 57 s (4 steps) to 2.5 min (7 steps) on 16 vCPUs (Intel Xeon), summing to 15 min."]}}